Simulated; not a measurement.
{"formula": "MnPaSbO6", "space_group": "P-31c", "property": "magnetic ground state among collinear orders", "method": {"name": "r²SCAN+U (U = 1.7 eV on Mn)", "program": "dft", "known_error": "On oxides and halides with a U in our tests, it told rightly whether a magnet has a net moment or is an antiferromagnet in 158 of 184, missed measured ordered moments by 0.3 μB on average, and gave an order to 10 of 11 that really have none."}, "notes": ["The moments are spins alone, and a site's is that within a sphere whose radius is about 0.4 of its atom's shortest bond.", "The values with spin–orbit coupling rest on a further run, with no atom moved and the spins started along c. All the others leave it out.", "Few compounds of Pa have been made, so a missing competing phase is likelier than usual.", "In our tests on oxides of divalent Mn or Ni, the gap in r²SCAN with a U was mostly too narrow, by up to 1.8 eV.", "With spin–orbit coupling a gap in r²SCAN+U is usually too narrow, so it needn't be nearer the real one than the gap without."], "caution": "Some of these results are doubtful; see the notes after them.", "values": {"magnetic_order": "antiferromagnetic", "kind_of_order_is_decided_in_this_method": true, "net_moment_μB_per_formula_unit": 0.0, "site_moments_μB": {"Mn": [4.36, -4.36]}, "with_spin_orbit": {"sizes_of_spin_moments_μB": {"Mn": 4.36}}, "without_it_on_the_same_k_points": {"sizes_of_spin_moments_μB": {"Mn": 4.36}}, "list_of_orders": [{"order": "the ground state's order (spins opposed in all of the Mn–Mn pairs at 4.52 Å and none at 5.52 Å)", "energy_meV_per_magnetic_atom": -2.4}, {"order": "spins opposed in half of the Mn–Mn pairs at 4.52 Å and 2/3 at 5.52 Å", "energy_meV_per_magnetic_atom": -1.6}, {"order": "spins opposed in none of the Mn–Mn pairs at 4.52 Å and 2/3 at 5.52 Å", "energy_meV_per_magnetic_atom": -1.6}, {"order": "spins opposed in all of the Mn–Mn pairs at 4.52 Å and 2/3 at 5.52 Å", "energy_meV_per_magnetic_atom": -1.6}, {"order": "parallel spins", "energy_meV_per_magnetic_atom": 0}]}, "structure": {"cell": {"a": 5.521, "c": 9.043}, "sites": [["Mn", "2b", 0, 0, 0], ["Pa", "2c", "1/3", "2/3", 0.25], ["Sb", "2d", "2/3", "1/3", 0.25], ["O", "12i", 0.0271, 0.3612, 0.6319]], "relaxed_in": "r²SCAN+U (U = 1.7 eV on Mn)", "starting_structure": "a calculated one from the Alexandria database"}, "ground_state": {"method": "r²SCAN+U", "program": "dft", "energy_above_hull_meV_per_atom": 177}, "notes_on_the_results": {"notes": ["By their coarse meshes of k-points, the list's energies can be several meV off.", "Spins are opposed in all of the Mn–Mn pairs at 4.52 Å and in none at 5.52 Å. The spins form alternating (001) layers, 4.5 Å apart.", "This is the lowest state found from seven collinear starts. The list's distances and energies, per Mn, are from rougher runs with fewer k-points, on the structure relaxed from parallel spins. With the full k-points, and relaxed only where that promised a gain, this state lies 2.4 meV per Mn below parallel spins. Relaxing this order promised next to no gain, so its structure is the one to which the parallel start relaxed. The list leaves out further states, from −1.2 up."]}}